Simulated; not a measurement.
{"formula": "Y6Bi2SbTe3", "space_group": "C2/m", "property": "surface energy and work function", "of": {"face": "(1 1 -2)", "termination": "Y6Bi2SbTe3, with Y6Bi2SbTe3 at 3.10 Å beneath it as cut"}, "method": {"name": "r²SCAN+rVV10 on a slab", "program": "dft", "known_error": "In our r²SCAN tests, work functions were 0.2 eV too low on average and up to 0.7 (37 faces of 16 crystals), and five elements' mean surface energies within 21% of measurement; compounds' are untested."}, "notes": ["The surface stress is rough: in our test on one face of a metal, it went from 0.8 to 1.9 N/m with the mesh and the thickness.", "The cut breaks 5.2 Y–Te (3.11 to 3.16 Å), 3.5 Y–Bi (3.09 Å) and 1.7 Y–Sb (3.04 Å) bonds per nm², for the two new faces together.", "The slab is bare and stoichiometric. A learned potential (PET-OMat) chose its cut and starting positions, from which r²SCAN+rVV10 relaxed it. A reconstruction may have been missed, and no other thickness was tried.", "The values leave out spin–orbit coupling."], "values": {"surface_energy_J_per_m2": 0.62, "work_function_eV": 3.22, "tensile_surface_stress_averaged_over_directions_N_per_m": 1.3, "outer_atoms_move_out_from_slab_middle_A": {"Y": {"least": -0.32, "greatest": -0.2}, "Te": 0.15, "Bi": 0.29, "Sb": 0.18}}, "structure": {"cell": {"a": 19.094, "b": 4.386, "c": 8.767, "beta": 102.92}, "sites": [["Y", "4i", 0.163, 0, 0.0829], ["Y", "4i", 0.1671, 0, 0.5818], ["Y", "4i", 0.5001, 0, 0.2408], ["Bi", "4i", 0.3335, 0, 0.6665], ["Sb", "2a", 0, 0, 0], ["Te", "2c", 0, 0, 0.5], ["Te", "4i", 0.3321, 0, 0.1663]], "relaxed_in": "r²SCAN+rVV10", "starting_structure": "a calculated one from the Alexandria database", "slab": {"atoms": 48, "thickness_A": 12.4, "surface_cell": {"a": 9.8, "b": 12.4, "gamma": 71.8}}}, "ground_state": {"method": "r²SCAN+rVV10", "program": "dft", "energy_above_hull_meV_per_atom": 6, "magnetic_order": "none"}, "run_times": {"this_property": ["The learned potential PET-OMat, first guess at the structure, which DFT may not use (12 atoms): 10 s on 4 vCPUs (AMD EPYC).", "The learned potential PET-OMat, screening and relaxations of candidate slabs, 3 runs (at most 112 atoms): from 38 s (1 face) to 3.4 min (17 faces) on 16 vCPUs (AMD EPYC), summing to 5.1 min.", "r²SCAN+rVV10 relaxation in a fixed cell, 6 runs (cell with vacuum): from 54 s (24 atoms, 45 k-points, 5 steps) to 7.2 min (48 atoms, 20 k-points, 7 steps) on 16 vCPUs, summing to 20 min.", "r²SCAN+rVV10 single point, 10 runs: from 54 s (24 atoms, 91 k-points, cell with vacuum) to 7.5 min (48 atoms, 42 k-points, cell with vacuum) on 16 vCPUs (Intel Xeon), summing to 29 min.", "Together these used 14 vCPU-hours.", "These runs were for 6 cuts of its faces together."]}}